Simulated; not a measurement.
{"material": "amorphous Al₅₅Hf₄₅ oxide", "nominal_atomic_percent": {"Al": 20.18, "Hf": 16.51, "O": 63.3}, "how_its_cells_were_made": "The learned potential PET-MAD-S 1.6 cooled 6 melts of about 99 atoms (starting temperature 3900 to 4500 K) at 86 to 99 K/ps, with its pressure corrected to DFT's, to 45% of their starting temperature, and then to 300 K in a few ps. VASP, in r²SCAN+rVV10 without spin, then relaxed each glass's atoms and volume at 0 K. Springs kept the hot anions from pairing. So fast a quench leaves more disorder than a real glass has, and the composition may really crystallise or unmix.", "cell": "Number 5 of 6. One cell's values scatter about the glass's.", "atoms_in_the_cell": {"Al": 20, "Hf": 17, "O": 64}, "structure": {"method": "A learned potential's quench, last relaxed in r²SCAN+rVV10 by our DFT code.", "cubic_cell_side_angstrom": 10.519, "positions_angstrom": {"Al": [[5.64, 8.96, 10.18], [7.99, 8.63, 8.63], [10.07, 8.96, 4.67], [8.28, 1.73, 3.14], [10.17, 4.1, 3.02], [8.36, 6.52, 5.71], [5.25, 8.12, 2.43], [1.75, 0.6, 5.21], [8.21, 3.59, 0.74], [1.6, 8.5, 2.78], [9.86, 3.91, 6.0], [1.13, 2.86, 1.11], [9.48, 1.49, 9.94], [4.83, 3.62, 7.96], [3.41, 2.1, 10.5], [9.45, 6.25, 10.1], [0.7, 6.46, 4.61], [7.16, 9.75, 3.82], [1.51, 10.43, 0.18], [0.31, 10.17, 8.06]], "Hf": [[3.46, 8.66, 5.04], [4.88, 5.76, 0.23], [1.63, 4.63, 8.66], [2.18, 7.57, 9.94], [4.1, 0.36, 2.76], [8.8, 0.56, 6.28], [2.82, 3.88, 5.66], [7.49, 5.16, 8.19], [7.52, 6.32, 2.14], [8.92, 9.28, 1.36], [5.42, 3.27, 2.53], [3.56, 0.19, 7.7], [2.8, 5.57, 2.72], [6.24, 2.31, 5.71], [6.33, 1.46, 8.92], [4.78, 7.17, 7.68], [5.7, 5.54, 4.82]], "O": [[2.13, 3.41, 10.22], [8.96, 4.81, 1.95], [5.01, 1.76, 3.95], [6.28, 8.28, 8.39], [4.45, 6.97, 5.64], [5.33, 9.41, 3.89], [8.59, 4.7, 9.82], [3.09, 3.69, 7.72], [0.8, 4.12, 6.94], [2.36, 10.15, 3.49], [7.59, 9.47, 10.18], [5.39, 5.35, 8.77], [9.82, 2.43, 3.23], [8.02, 0.13, 2.45], [10.03, 2.82, 0.44], [1.06, 6.72, 2.86], [4.92, 4.14, 6.21], [9.87, 7.32, 5.41], [7.27, 8.36, 2.62], [0.0, 0.08, 5.2], [2.68, 0.75, 9.52], [7.3, 2.64, 2.02], [7.82, 2.06, 10.09], [4.2, 7.84, 9.66], [9.26, 9.39, 7.63], [7.04, 0.73, 7.18], [9.92, 1.18, 8.29], [10.3, 9.0, 2.89], [10.21, 4.88, 4.56], [2.19, 5.58, 4.88], [3.43, 7.77, 3.08], [5.46, 6.33, 2.92], [7.62, 6.19, 4.19], [5.12, 10.44, 9.23], [4.78, 1.78, 7.19], [10.16, 0.07, 0.29], [8.54, 6.97, 8.77], [6.63, 3.76, 4.32], [2.8, 6.25, 8.36], [0.63, 6.13, 9.79], [4.07, 4.36, 3.92], [1.31, 4.11, 2.33], [3.0, 6.38, 0.83], [1.87, 8.91, 1.04], [8.96, 7.26, 0.93], [8.82, 5.12, 6.74], [4.52, 1.78, 1.41], [4.91, 9.55, 1.36], [6.01, 7.35, 0.74], [8.3, 9.28, 5.08], [7.41, 1.01, 4.59], [4.07, 4.34, 1.43], [1.98, 2.31, 4.96], [3.66, 8.76, 7.19], [1.19, 9.19, 9.19], [3.51, 0.09, 5.57], [6.73, 6.39, 6.6], [8.8, 2.54, 6.01], [1.47, 8.26, 4.85], [1.62, 0.28, 7.06], [6.7, 3.32, 7.77], [2.0, 1.34, 1.26], [4.83, 2.77, 9.57], [6.57, 4.78, 1.01]]}}, "density": {"method": "The volume that VASP's r²SCAN+rVV10 gave after the learned potential's quench.", "known_error": "It was 4% from the measured density (root mean square) in 45 oxide glasses and dense films.", "g_per_cm3": 6.56}, "thermal_conductivity": {"method": "Calculated by the harmonic theory of Allen and Feldman, in r²SCAN+rVV10 without spin, by our plane-wave PAW DFT code. That relaxed the cell's atoms again at its volume, to 0.003 eV/Å, and found its force constants by perturbation theory, at 500 eV and Γ. They were interpolated to 4×4×4 wavevectors, with the long-ranged forces of the Born charges. A mode's diffusivity sums its couplings to the others by the heat flux, and we gave that sum's delta function a Gaussian's standard deviation of 1.3 meV, which is four spacings of the lower half of the modes. The modes have Bose–Einstein statistics, and the structure is frozen at every temperature. Anharmonicity, the long free paths of sound waves, any electrons' heat and a film's interfaces are left out.", "known_error": "It usually reads low, and it failed its check on films. For about 55 bulk oxide glasses at room temperature, it gave a median 0.8 of the measured value, and 0.65 to 1.1 for eight in ten. About a quarter of those were measured as diffusivities, which we multiplied by our own heat capacities. For 19 oxide and nitride films the median was 0.8 too, but that range was 0.5 to 1.6, and it predicted the changes between one laboratory's films no better than assuming none. In–Zn and In–Ga–Zn oxides read 0.45 to 0.75, and no oxide of Hf or Zr could be checked. Other temperatures are nearly unchecked, and the cold values can be much lower still, as Si₃N₄'s was at 100 K.", "at_300_k_w_per_m_k": 0.913, "along_x_y_and_z_at_300_k_w_per_m_k": [0.931, 0.96, 0.847], "by_temperature_w_per_m_k": {"100 K": 0.375, "150 K": 0.562, "200 K": 0.713, "250 K": 0.828, "300 K": 0.913, "400 K": 1.02, "500 K": 1.09, "600 K": 1.12}}, "dielectric_response": {"method": "Perturbation theory in r²SCAN+rVV10 by our DFT code, on a shifted 2×2×2 mesh, with the ions' part from the harmonic modes at Γ. One soft mode can dominate that part in a cell.", "known_error": "These weren't themselves checked against measurements. In 356 oxide cells both constants were a median 2% above those of a method in VASP, whose static constant erred by about 25% against measured oxides. That one was 1.6 to 1.8 times too high for five of nine films with much La or Zr, and only 0.4 to 0.6 of the four highest measured constants, those of Nb₂O₅, SrTa₂O₆, LaLuO₃ and a bismuth borate.", "electronic_dielectric_constant": 3.58, "static_dielectric_constant": 13.4, "mean_born_charges_e": {"Al": 2.98, "Hf": 4.61, "O": -2.16}}, "run_times": ["r²SCAN+rVV10 relaxation, perturbation theory with a field and Allen–Feldman sums in our DFT code (101 atoms): 872 s on 16 vCPUs (AMD EPYC)."]}